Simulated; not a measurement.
{"formula": "Pd7Cu4Au", "space_group": "P-3m1", "property": "plasma frequency and Fermi velocity", "method": {"name": "r²SCAN", "program": "The DFT code and BoltzTraP2 26.3.1", "known_error": "In our tests on 28 metals, its plasma frequencies missed the measured ones by 13% in the median and were mostly too high, most of all in the magnets Fe and FeSn, at 1.7 and 2.6 times the measured."}, "notes": ["BoltzTraP2 interpolated the bands from 13742 irreducible k-points. The sums over the Fermi surface are at 300 K, without spin–orbit coupling. The plasma frequency is Drude's, unscreened. All electrons are taken to have one mean free path λ, which isn't calculated. Correlations that make electrons heavier are left out."], "values": {"plasma_frequency_eV": 3.71, "rms_fermi_velocity_1e5_m_per_s": 3.3, "resistivity_times_mean_free_path_1e-16_ohm_m2": 14.0, "lowest_plasma_frequency_eV": 3.49, "highest_plasma_frequency_eV": 4.12, "resistivity_times_mean_free_path_along_best_axis_1e-16_ohm_m2": 11.8, "resistivity_times_mean_free_path_along_worst_axis_1e-16_ohm_m2": 15.5}, "structure": {"cell": {"a": 4.3, "c": 10.628}, "sites": [["Pd", "1a", 0, 0, 0], ["Pd", "2c", 0, 0, 0.2498], ["Pd", "2d", "1/3", "2/3", 0.1433], ["Pd", "2d", "1/3", "2/3", 0.4013], ["Cu", "2d", "1/3", "2/3", 0.666], ["Cu", "2d", "1/3", "2/3", 0.9025], ["Au", "1b", 0, 0, 0.5]], "relaxed_in": "r²SCAN", "starting_structure": "a calculated one from the Alexandria database"}, "ground_state": {"method": "r²SCAN", "program": "dft", "energy_above_hull_meV_per_atom": 58, "magnetic_order": "none"}, "notes_on_the_results": {"notes": ["The plasma frequency is 3.49 eV in the ab plane and 4.12 along c, with a root mean square of 3.71. On their own k-mesh, these sums have 0.69 states per eV and atom at the Fermi level.", "The resistivity times λ is 15.5 × 10⁻¹⁶ Ω m² in the ab plane and 11.8 along c, with a harmonic mean of 14.0."]}, "run_times": {"this_property": ["r²SCAN single point with band energies (12 atoms, 243 k-points, bands at 68 k-points): 29 s on 4 vCPUs (Intel Xeon).", "r²SCAN single point with band energies, 43 runs (12 atoms, 243 k-points): from 10 s (bands at 423 k-points) to 93 s (bands at 687 k-points) on 16 vCPUs, summing to 16 min.", "BoltzTraP2, band interpolation and Boltzmann transport, 5 runs (12 atoms): from 10 s (10 bands, 68 irreducible k-points) to 54 s (11 bands, 2,234 irreducible k-points) on 4 vCPUs (AMD EPYC), summing to 1.8 min.", "BoltzTraP2, band interpolation and Boltzmann transport, 2 runs (12 atoms, 11 bands): 3.4 min (6,341 irreducible k-points) and 15 min (13,742 irreducible k-points) on 32 vCPUs.", "Together these used 14 vCPU-hours."]}}